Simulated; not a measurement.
{"formula": "Li2TiIr2ZnGa2", "space_group": "P-4m2", "property": "plasma frequency and Fermi velocity", "method": {"name": "r²SCAN", "program": "The DFT code and BoltzTraP2 26.3.1", "known_error": "In our tests on 28 metals, its plasma frequencies missed the measured ones by 13% in the median and were mostly too high, most of all in the magnets Fe and FeSn, at 1.7 and 2.6 times the measured."}, "notes": ["BoltzTraP2 interpolated the bands from 432 irreducible k-points. The sums over the Fermi surface are at 300 K, without spin–orbit coupling. The plasma frequency is Drude's, unscreened. All electrons are taken to have one mean free path λ, which isn't calculated. Correlations that make electrons heavier are left out."], "values": {"plasma_frequency_eV": 4.18, "rms_fermi_velocity_1e5_m_per_s": 4.24, "resistivity_times_mean_free_path_1e-16_ohm_m2": 12.7, "lowest_plasma_frequency_eV": 3.39, "highest_plasma_frequency_eV": 4.52, "resistivity_times_mean_free_path_along_best_axis_1e-16_ohm_m2": 10.7, "resistivity_times_mean_free_path_along_worst_axis_1e-16_ohm_m2": 20.5}, "structure": {"cell": {"a": 4.26, "c": 6.075}, "sites": [["Li", "2g", 0, 0.5, 0.2712], ["Ti", "1a", 0, 0, 0], ["Ir", "2g", 0, 0.5, 0.7578], ["Zn", "1c", 0.5, 0.5, 0.5], ["Ga", "1b", 0.5, 0.5, 0], ["Ga", "1d", 0, 0, 0.5]], "relaxed_in": "r²SCAN", "starting_structure": "a calculated one from the Open Quantum Materials Database"}, "ground_state": {"method": "r²SCAN", "program": "dft", "energy_above_hull_meV_per_atom": 4, "magnetic_order": "none"}, "notes_on_the_results": {"notes": ["The plasma frequency is 4.52 eV in the ab plane and 3.39 along c, with a root mean square of 4.18. On their own k-mesh, these sums have 0.51 states per eV and atom at the Fermi level.", "The resistivity times λ is 10.7 × 10⁻¹⁶ Ω m² in the ab plane and 20.5 along c, with a harmonic mean of 12.7."]}, "run_times": {"this_property": ["r²SCAN single point with band energies, 2 runs (8 atoms, 392 k-points): 15 s (bands at 75 k-points) and 17 s (bands at 180 k-points) on 4 vCPUs (Intel Xeon).", "r²SCAN single point with band energies, 3 runs (8 atoms, 392 k-points): from 12 s (bands at 432 k-points) to 20 s (bands at 320 k-points) on 16 vCPUs (Intel Xeon), summing to 50 s.", "BoltzTraP2, band interpolation and Boltzmann transport, 3 runs (8 atoms, 4 bands): from 4 s (75 irreducible k-points) to 6 s (432 irreducible k-points) on 4 vCPUs (AMD EPYC), summing to 15 s.", "Together these used 16 vCPU-minutes."]}}